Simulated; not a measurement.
{"formula": "Cu2CdSnSeS3", "space_group": "Cm", "property": "band gap under pressure", "method": {"name": "r²SCAN, from cells of slightly less and more volume with the shape and atoms relaxed, at 0 K", "program": "dft", "known_error": "In our tests of r²SCAN on nine mostly stiff crystals without moments, the gap's dE/d ln V was on average 1.0 eV from the measured one and its dE/dP 7 meV per GPa, though a soft crystal's error per GPa can be many times that."}, "notes": ["The slopes leave out spin–orbit coupling, which can change them.", "The remaining notes are on the crystal's structure and ground state.", "r²SCAN puts Cu's and Ag's filled d levels too high, so such a compound's gap is typically 0.6 to 1.1 eV too narrow, and can close."], "values": {"gap_slope_with_pressure_meV_per_GPa": 37.9, "gap_slope_with_log_volume_eV": -2.61, "least_direct_gap_slope_with_log_volume_eV": -2.61, "hydrostatic_bulk_modulus_GPa": 68.7}, "structure": {"cell": {"a": 7.983, "b": 7.986, "c": 6.79, "beta": 125.66}, "sites": [["Cu", "4b", 0, 0.2354, 0], ["Cd", "2a", 0.4931, 0, 0.4782], ["Sn", "2a", 0.9869, 0, 0.4844], ["Se", "2a", 0.3792, 0, 0.773], ["S", "2a", 0.8859, 0, 0.7622], ["S", "4b", 0.3524, 0.2596, 0.2079]], "relaxed_in": "r²SCAN", "starting_structure": "a calculated one from the Open Quantum Materials Database"}, "ground_state": {"method": "r²SCAN", "program": "dft", "energy_above_hull_meV_per_atom": 17, "band_gap_eV": 0.23, "band_gap_with_spin_orbit_eV": 0.22, "magnetic_order": "none"}, "notes_on_the_results": {"notes": ["With 1% less and more volume (steps of 0.01 in ln V), and the shape and atoms relaxed, the pressure changes by +0.70 and −0.67 GPa, which is a bulk modulus of 68.7 GPa. Each 1% of volume changes a by 0.31%, b by 0.33% and c by 0.34%, and the angles too.", "The r²SCAN gap changes by +26 meV when squeezed and by −26 meV when stretched, so dE/d ln V is −2.61 eV and dE/dP is 37.9 meV per GPa.", "The gap stays direct, so the least direct gap has nearly the same slope."]}, "run_times": {"this_property": ["r²SCAN relaxation in a fixed cell, 7 runs (8 atoms, 245 k-points): from 11 s (1 step) to 36 s (5 steps) on 16 vCPUs (AMD EPYC), summing to 2.7 min.", "r²SCAN single point with band energies, 3 runs (8 atoms, 128 k-points): from 14 s (bands at 227 k-points) to 21 s (bands at 186 k-points) on 16 vCPUs (AMD EPYC), summing to 50 s.", "Together these used 57 vCPU-minutes."]}}